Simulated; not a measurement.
{"material": "amorphous As₃₉Ge₂₇Se₃₄", "family": "selector and phase-change alloys", "design": {"base": "As", "second": "Se", "second_percent": 34, "third": "Ge", "third_percent": 27, "fourth": null, "fourth_percent": 0}, "nominal_atomic_percent": {"As": 39.0, "Ge": 27.0, "Se": 34.0}, "method": "One cell of this glass, which learned potentials quenched from the melt and DFT then relaxed. One cell's values scatter about the glass's. The melts were cooled under a load, which was chosen to bring six trial glasses near their measured densities. So fast a quench leaves more disorder than a real glass has, and the composition may really crystallise or unmix. VASP then calculated the cells in r²SCAN+rVV10 at one k-point, without spin. A cell counts as relaxed if no force is over 0.15 eV/Å. A learned potential proposes how the ions follow a strain or a field, and directions in which it slides are pinned. That can leave one cell's modulus a fifth too high. The moduli are Voigt's averages, an upper bound. Neighbours are counted within 0.4 Å of the sum of their covalent radii but not across four-membered rings, and their means are over the atoms. The mean bond length averages each kind of bond's median. The formation energy is from the elements' crystals and molecules, whose runs had their own cutoff and k-meshes, with no correction. The electrons' responses are plain r²SCAN's. The spectrum is of independent electrons on a finer mesh, with the empty bands raised by HSE06's shift. Tauc's line is fitted where α is 100,000 to 400,000 per cm. The index is at 1550 nm, from that spectrum alone. The index leaves out the defects' absorption, below the Tauc gap or under 0.25 eV in r²SCAN. A nearly gapless cell's index can be a fifth from the others'.", "check_against_measurements": {"summary": "Against measurements on chalcogenide films and glasses, this method's mean error, and its root-mean-square error in a change, were: density 3% low and 4% (32 cases, and 1 with no value); Young's modulus 14% low and 20% (32 cases); index 7% high and 11% (18 cases); dielectric constant κ 4% high and 24% (8 cases, and 2 with no value); Tauc gap 22% low and 29% (27 cases). Over amorphous materials of all sorts, they were 1% high and 2% for 50 bond lengths, and 1% high and 13% for 53 coordination numbers. Between like materials the Tauc gap did no better than predicting no change. There were too few cases to judge dielectric constant κ. No formation energy or thermal conductivity was compared.", "properties": {"density": {"bar": "met", "least_change_taken_as_resolved": "10%"}, "Young's modulus": {"bar": "missed, with an error in a change of 20%, against a bar of 13% and 44% for predicting no change", "least_change_taken_as_resolved": "22%"}, "refractive index": {"bar": "missed, with an error in a change of 11%, against a bar of 3.5% and 22% for predicting no change", "least_change_taken_as_resolved": "13%"}, "mean bond length": {"bar": "missed, with an error in a change of 2.7% among films, against a bar of 2% and 22% for predicting no change", "least_change_taken_as_resolved": "4%"}, "mean coordination number": {"bar": "missed, with an error in a change of 13% (15% among films), against a bar of 10% and 69% for predicting no change", "least_change_taken_as_resolved": "17%"}}, "failed": {"Tauc gap, between like materials": "an error in a change of 29%, against a bar of 9% and 24% for predicting no change"}}, "atoms_in_the_cell": {"As": 40, "Ge": 28, "Se": 35}, "density_g_per_cm3": 4.766, "youngs_modulus_gpa": 32.029, "mean_coordination": 2.932, "mean_bond_length_angstrom": 2.45, "formation_energy_ev_per_atom": -0.038, "static_dielectric_constant": 15.37, "refractive_index": 3.434, "tauc_gap_ev": 1.024, "bulk_modulus_gpa": 23.242, "shear_modulus_gpa": 12.607, "electronic_dielectric_constant": 11.086, "hse06_gap_between_levels_at_gamma_ev": 0.672, "failures": [], "structure_from_the_learned_potential": {"cubic_cell_side_angstrom": 14.008, "positions_angstrom": {"As": [[2.987, 13.994, 6.106], [3.748, 4.498, 9.689], [9.994, 6.058, 13.859], [13.769, 8.987, 9.135], [4.58, 9.566, 7.124], [3.673, 12.226, 4.542], [6.643, 13.181, 6.801], [13.115, 7.813, 11.186], [10.746, 0.161, 2.623], [3.833, 4.14, 2.916], [3.259, 2.559, 8.221], [1.513, 1.877, 11.511], [9.995, 6.161, 11.401], [13.224, 4.149, 12.359], [12.287, 5.554, 10.568], [13.626, 11.685, 4.389], [12.578, 3.604, 6.957], [8.428, 5.714, 6.218], [0.538, 10.985, 6.61], [0.024, 7.966, 4.198], [8.679, 0.691, 3.941], [4.844, 4.693, 12.99], [7.92, 12.401, 8.75], [13.071, 13.671, 5.748], [11.885, 2.38, 3.026], [3.863, 3.162, 0.643], [4.435, 0.908, 9.673], [6.612, 11.063, 5.559], [9.845, 0.852, 6.109], [9.518, 4.727, 4.252], [5.217, 7.62, 4.667], [8.222, 9.51, 6.638], [4.317, 5.765, 6.072], [0.952, 13.328, 7.324], [0.982, 2.607, 9.195], [8.104, 0.568, 9.865], [11.806, 4.503, 0.401], [10.54, 10.435, 6.241], [4.61, 6.54, 8.428], [13.447, 0.516, 11.867]], "Ge": [[8.042, 12.308, 3.781], [10.937, 2.948, 5.217], [10.391, 0.092, 10.698], [6.356, 12.508, 13.486], [6.387, 5.956, 0.419], [6.077, 1.863, 0.916], [1.753, 0.337, 0.433], [2.73, 10.328, 5.74], [10.068, 12.948, 12.964], [6.352, 4.51, 5.835], [3.153, 6.49, 12.95], [5.075, 9.348, 0.212], [7.716, 7.723, 4.942], [10.689, 9.399, 0.06], [1.049, 9.203, 12.419], [12.262, 6.008, 6.401], [4.458, 13.199, 7.889], [13.31, 6.35, 1.088], [5.129, 6.193, 2.588], [8.551, 9.739, 1.525], [13.756, 1.497, 4.276], [1.64, 12.513, 3.226], [11.41, 9.357, 8.326], [8.511, 1.975, 7.892], [10.81, 8.49, 11.725], [7.868, 4.725, 10.235], [6.406, 12.4, 1.939], [10.016, 12.558, 7.446]], "Se": [[11.821, 11.533, 13.663], [0.561, 3.303, 5.612], [6.235, 3.849, 3.493], [11.273, 6.362, 4.243], [9.681, 3.867, 8.65], [0.323, 10.768, 10.595], [10.772, 7.053, 7.971], [2.915, 7.957, 11.165], [6.834, 8.002, 13.27], [4.084, 11.061, 8.903], [11.732, 12.956, 9.039], [8.229, 11.536, 12.387], [0.396, 7.039, 6.39], [6.958, 6.686, 8.963], [4.627, 11.035, 12.647], [8.251, 4.446, 0.281], [3.328, 7.846, 0.942], [8.509, 7.554, 2.698], [5.01, 0.228, 2.46], [11.751, 2.051, 11.002], [13.357, 0.966, 0.192], [2.2, 8.951, 3.868], [1.566, 11.883, 1.001], [9.914, 11.035, 3.153], [5.935, 0.666, 12.741], [1.387, 4.995, 9.463], [9.863, 9.847, 10.076], [5.352, 10.263, 2.389], [1.725, 0.988, 3.007], [0.693, 6.002, 2.956], [2.586, 13.858, 10.767], [1.011, 5.397, 13.586], [12.825, 8.651, 1.074], [6.257, 2.627, 7.313], [9.446, 0.636, 0.606]]}}, "structure_relaxed_by_dft": {"cubic_cell_side_angstrom": 13.952, "positions_angstrom": {"As": [[2.864, 0.027, 6.076], [3.594, 4.502, 9.746], [9.937, 5.983, 13.824], [13.738, 8.994, 9.083], [4.623, 9.527, 7.111], [3.661, 12.226, 4.559], [6.554, 13.108, 6.723], [13.026, 7.811, 11.127], [10.691, 0.243, 2.57], [3.831, 4.135, 2.941], [3.222, 2.597, 8.187], [1.506, 1.873, 11.441], [9.918, 6.081, 11.365], [13.175, 4.15, 12.292], [12.226, 5.559, 10.491], [13.599, 11.538, 4.281], [12.567, 3.544, 6.945], [8.45, 5.704, 6.248], [0.526, 10.883, 6.545], [0.128, 7.844, 4.179], [8.59, 0.795, 3.854], [4.815, 4.657, 12.932], [7.835, 12.297, 8.672], [12.95, 13.557, 5.557], [11.867, 2.455, 2.988], [3.78, 3.173, 0.672], [4.386, 0.9, 9.63], [6.49, 10.947, 5.56], [9.73, 0.86, 6.041], [9.508, 4.741, 4.242], [5.182, 7.55, 4.727], [8.19, 9.488, 6.684], [4.288, 5.71, 6.136], [0.801, 13.252, 7.24], [0.926, 2.531, 9.106], [8.03, 0.503, 9.836], [11.802, 4.469, 0.396], [10.507, 10.385, 6.188], [4.546, 6.532, 8.493], [13.397, 0.514, 11.883]], "Ge": [[8.068, 12.283, 3.841], [10.92, 2.933, 5.191], [10.336, 0.064, 10.658], [6.286, 12.49, 13.448], [6.346, 5.887, 0.453], [6.047, 1.926, 0.905], [1.82, 0.362, 0.413], [2.761, 10.285, 5.732], [10.044, 12.882, 12.909], [6.357, 4.492, 5.917], [3.172, 6.501, 12.819], [5.039, 9.307, 0.208], [7.684, 7.695, 4.985], [10.63, 9.345, 0.083], [1.064, 9.21, 12.336], [12.299, 5.956, 6.386], [4.372, 13.139, 7.833], [13.317, 6.32, 1.066], [5.338, 6.031, 2.736], [8.539, 9.828, 1.55], [13.718, 1.475, 4.188], [1.679, 12.433, 3.172], [11.383, 9.357, 8.293], [8.475, 1.957, 7.895], [10.719, 8.441, 11.689], [7.783, 4.691, 10.229], [6.424, 12.356, 1.956], [9.94, 12.492, 7.387]], "Se": [[11.806, 11.464, 13.566], [0.607, 3.22, 5.599], [6.313, 3.817, 3.562], [11.3, 6.352, 4.228], [9.66, 3.813, 8.724], [0.308, 10.796, 10.555], [10.823, 7.022, 7.964], [2.831, 7.899, 10.991], [6.83, 7.933, 13.263], [3.898, 11.026, 8.867], [11.675, 12.91, 8.969], [8.166, 11.519, 12.326], [0.522, 6.968, 6.384], [6.901, 6.701, 9.022], [4.663, 10.944, 12.514], [8.204, 4.354, 0.402], [3.246, 7.866, 0.844], [8.436, 7.6, 2.723], [5.051, 0.291, 2.499], [11.714, 2.036, 11.001], [13.332, 1.025, 0.252], [2.19, 8.994, 3.767], [1.707, 11.847, 0.927], [10.002, 11.133, 3.054], [5.808, 0.698, 12.706], [1.221, 4.952, 9.334], [9.775, 9.787, 10.018], [5.265, 10.241, 2.377], [1.775, 0.968, 2.973], [0.813, 5.908, 2.888], [2.477, 13.765, 10.618], [1.049, 5.365, 13.502], [12.817, 8.618, 1.079], [6.234, 2.594, 7.349], [9.394, 0.675, 0.531]]}}, "run_times": ["melt and quench on a learned NEP in LAMMPS, and an anneal on PET-MAD-S 1.6, 6 runs (97 to 103 atoms): 1,035 to 1,344 s each on 4 vCPUs (AMD EPYC).", "r²SCAN+rVV10 relaxation in VASP, 6 runs (97 to 103 atoms): 377 to 1,612 s each on 16 vCPUs (AMD EPYC).", "r²SCAN response to a field in VASP, 4 runs (97 to 103 atoms): 1,789 to 7,834 s each on 16 vCPUs (AMD EPYC, Intel Xeon).", "r²SCAN+rVV10 force constants in VASP, 4 runs (97 to 103 atoms): 529 to 682 s each on 16 vCPUs (AMD EPYC).", "r²SCAN+rVV10 elastic constants in VASP, 6 runs (97 to 103 atoms): 670 to 1,112 s each on 16 vCPUs (AMD EPYC).", "HSE06 levels in VASP, 4 runs (97 to 103 atoms): 130 to 201 s each on 16 vCPUs (AMD EPYC, Intel Xeon).", "r²SCAN optical spectrum in VASP, 4 runs (97 to 103 atoms): 320 to 563 s each on 16 vCPUs (AMD EPYC, Intel Xeon)."]}